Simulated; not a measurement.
{"formula": "ScCo4Ga8", "space_group": "I4/mmm", "property": "magnetic moments under pressure", "method": {"name": "r²SCAN, from cells of slightly less and more volume with the shape and atoms relaxed, at 0 K", "program": "dft", "known_error": "In our tests of r²SCAN on three strongly magnetic metals, the net moment's fall with pressure was within 12% of the measured one in two of them, but three times too small in YFe₂, and in 29 crystals whose d ln m/d ln V was 1 or more, another meta-GGA found no magnetic order in half, and typically differed by a factor of two in the rest."}, "notes": ["The remaining notes are on the crystal's structure and ground state.", "r²SCAN puts the magnetic metals Cr, Fe and Co too low in energy beside many of their compounds, so one that has been made can seem unstable, most of all where that element is among its competing phases."], "caution": "The crystal's structure or ground state is in some doubt; see the notes after the results.", "values": {"log_moment_slope_with_log_volume": 7.49, "hydrostatic_bulk_modulus_GPa": 125}, "structure": {"cell": {"a": 8.339, "c": 5.127}, "sites": [["Sc", "2a", 0, 0, 0], ["Co", "8f", 0.25, 0.25, 0.25], ["Ga", "8i", 0.3344, 0, 0], ["Ga", "8j", 0.2756, 0.5, 0]], "relaxed_in": "r²SCAN", "starting_structure": "a calculated one from the Alexandria database"}, "ground_state": {"method": "r²SCAN", "program": "dft", "energy_above_hull_meV_per_atom": 56, "magnetic_order": "antiferromagnetic"}, "notes_on_the_results": {"notes": ["With 2% less and more volume (steps of 0.02 in ln V), and the shape and atoms relaxed, in the same magnetic order, the pressure changes by +2.63 and −2.36 GPa, which is a bulk modulus of 125 GPa. Each 1% of volume changes a by 0.31% and c by 0.38%.", "The integral of the spin density's size, which is 0.29 μB per atom, changes by −15.69% when squeezed and by +14.25% when stretched, so d ln m/d ln V is 7.49.", "The remaining notes are on the crystal's structure and ground state.", "DFT often gives a metal weak moments that the real one lacks, so this one's may not be real."]}, "run_times": {"this_property": ["r²SCAN relaxation in a fixed cell, 5 runs (26 atoms, 250 k-points, spin-polarised): from 53 s (1 step) to 2.2 min (4 steps) on 16 vCPUs (AMD EPYC), summing to 7.8 min."]}}